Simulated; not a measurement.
{"material": "amorphous SiO₂/largely crystalline HfO₂ with an oxide layer of 75% Ac and 25% Ce", "family": "dipole layers between amorphous silica and largely crystalline hafnia", "design": {"dopant": "Ac", "codopant": "Ce", "share": 25}, "added_cations_1e14_per_cm2": {"Ac": 5.44, "Ce": 1.81}, "method": "Learned potentials made this structure. NEP89 quenched the two films, and PET-MAD relaxed them, and then, with every mass set to 25 u, melted the middle of the stack at 5000 K, held it at 3200 K for 4.5 ps, cooled it to 1400 K in 9 ps and then to 100 K, and relaxed it. r²SCAN at 500 eV (PAW, Γ point, dipole correction) then relaxed it for up to 12 steps, towards 0.12 eV/Å. Atoms tagged 0 stayed where the potentials put them, and those tagged 2 moved as one body. The undoped stacks' and crystalline oxides' values were calculated beforehand in the DFT code, with the same PAW files. A threshold shift is the vacuum step of a blank, which is the same stack with a layer of HfO₂, less this stack's.", "check_against_measurements": "This method missed its check: for six elements, differences between mean shifts were 0.32 V off, where 0.25 was allowed and predicting no change gives 0.44. That supports a large change's direction, and not its size. The other quantities are unchecked. No measured shift was compared for Ac. No measured shift was compared for Ce.", "limits": "There is no silicon channel, gate metal or fixed charge, and the layer was put at the interface by hand. The potentials have no explicit long-range electrostatics. PET-MAD's energies favour large dipoles more than r²SCAN's do, so it probably exaggerates differences between layers. The slab's free faces can set its gap. The melt's height is fixed by an assumed volume for each oxide, which the added thickness mostly repeats.", "note": "This is one small glass. Its step scatters from glass to glass by 0.6 to 1.2 V, depending on the layer, so only the mean of many is a prediction. A state's shares are as the DFT code divides it among the atoms, and another division would give other shares.", "zero_of_the_shifts": "The blank only adds HfO₂ to HfO₂, which should shift nothing, yet its vacuum step lies 0.26 ± 0.05 V from that of the stack with no layer, for an unknown cause. So the zero of these shifts is unsure by about that much, and those from the blank were mostly more negative than the measured ones.", "threshold_shift_of_all_cells_V": {"mean": -0.518, "standard_error": 0.067, "cells": 126, "mean_from_the_stack_with_no_layer": -0.249}, "r2SCAN": {"vacuum_step_hafnia_less_silica_eV": -1.52, "slab_gap_eV": 1.294, "highest_filled_state_shares": {"O": 0.89, "Si": 0.0, "Hf": 0.0, "Ac": 0.05, "Ce": 0.06}, "lowest_empty_state_shares": {"O": 0.04, "Si": 0.0, "Hf": 0.0, "Ac": 0.0, "Ce": 0.96}, "threshold_shift_V": 0.504, "largest_force_left_eV_per_angstrom": 0.41, "dopants": {"Ac": {"effective_coordination_number": 5.71, "oxygen_bond_angstrom": 2.546, "share_of_its_oxygens_on_Si": 0.58, "share_of_its_oxygens_on_Hf": 0.33}, "Ce": {"effective_coordination_number": 3.96, "oxygen_bond_angstrom": 2.169, "share_of_its_oxygens_on_Si": 0.0, "share_of_its_oxygens_on_Hf": 0.82}}, "Si_O_Si_bridges": 42, "oxygens_on_one_Si": 12, "O_O_bonds": 0}, "structure_from_the_learned_potentials": {"cell_angstrom": [10.5, 10.5, 30.0], "elements": "O Si O O O Si Si Si Si O O Si O O O O Si O O O O O O Si O Si O O O O O Si O O O O Si O O Si O O Si O Si Si O O O Si Si Si Si O Si Si O Si O O O Si Si O O O O O O O O O O Hf O O O Hf Hf Hf O O O Hf O O O O Hf Hf Hf Hf O Hf Hf O O O O O Hf Hf O O O Hf Hf Hf O O O O O O O Hf O O O O O O O Hf O O Hf Hf Hf O O Hf O O O O Hf O O O O O O Hf O O O Ac O O Ac O O O Ac O Ac Ce O O Ac O O Ac Ce", "tags": "100111011111110000011000110101110111101010111000010100011101000001110001222211122121211111112122112221212221222211121112211212122111221122112212111111111111111111111", "positions_angstrom": [[6.497, 8.327, 15.213], [4.524, 10.298, 5.898], [1.972, 4.996, 6.444], [3.311, 0.079, 9.832], [3.959, 4.833, 11.11], [6.669, 2.019, 11.738], [3.104, 3.962, 7.015], [3.685, 5.543, 15.319], [5.61, 8.404, 11.316], [0.791, 8.332, 10.548], [10.023, 10.03, 12.05], [0.756, 8.873, 12.102], [4.023, 5.44, 13.692], [1.252, 3.263, 13.164], [4.598, 0.019, 7.536], [3.506, 0.895, 5.235], [0.924, 6.164, 6.91], [7.426, 4.479, 6.292], [9.435, 8.549, 8.608], [8.482, 6.172, 12.792], [5.616, 9.379, 12.594], [1.912, 10.171, 6.84], [0.801, 6.593, 8.479], [9.848, 1.529, 6.243], [2.146, 9.477, 12.554], [8.056, 6.481, 11.289], [3.828, 8.836, 5.674], [2.795, 1.69, 11.842], [4.62, 3.964, 6.348], [5.002, 9.087, 17.155], [2.042, 6.323, 12.316], [10.388, 7.524, 9.473], [3.237, 8.404, 8.193], [7.26, 2.866, 10.456], [7.178, 7.878, 11.281], [0.057, 7.984, 13.274], [3.904, 1.308, 10.67], [7.57, 10.186, 7.492], [1.529, 1.317, 20.516], [2.565, 8.672, 6.718], [7.985, 1.073, 12.078], [9.697, 3.078, 6.649], [1.384, 2.621, 11.713], [4.519, 7.267, 11.807], [3.579, 5.986, 12.188], [2.15, 1.126, 6.118], [9.974, 0.565, 7.556], [9.91, 5.659, 6.526], [6.497, 2.114, 6.879], [3.228, 3.98, 9.953], [7.138, 0.727, 6.308], [9.354, 0.77, 11.251], [8.919, 4.444, 6.997], [8.658, 4.427, 8.616], [4.135, 9.626, 8.821], [7.314, 4.204, 9.543], [5.261, 8.938, 9.808], [5.7, 7.758, 16.467], [6.092, 4.233, 8.494], [1.72, 3.658, 10.494], [2.488, 2.455, 7.014], [8.942, 10.105, 8.374], [6.124, 3.7, 6.95], [1.508, 7.546, 6.236], [8.492, 1.073, 5.463], [7.099, 5.413, 10.574], [8.824, 0.303, 9.814], [9.389, 6.619, 10.371], [3.309, 4.565, 8.48], [6.03, 0.002, 5.362], [0.724, 1.404, 5.386], [4.016, 2.596, 9.737], [3.625, 2.79, 22.947], [5.375, 3.907, 23.228], [0.128, 5.317, 22.746], [5.369, 5.278, 24.697], [4.887, 0.46, 15.238], [7.316, 0.102, 20.637], [7.152, 5.49, 20.639], [7.128, 1.324, 24.338], [7.126, 0.067, 22.756], [5.355, 9.684, 21.01], [1.874, 0.027, 24.71], [5.297, 3.089, 19.063], [7.123, 8.041, 22.939], [3.681, 7.169, 19.028], [4.495, 6.857, 15.841], [9.116, 1.22, 20.386], [1.958, 8.31, 18.901], [3.413, 0.334, 16.996], [2.104, 2.903, 19.394], [5.318, 8.428, 19.216], [3.614, 5.318, 22.746], [0.717, 5.258, 16.956], [8.879, 3.905, 23.231], [8.872, 5.28, 24.698], [2.236, 9.122, 17.106], [5.361, 4.27, 21.036], [8.881, 0.028, 24.708], [5.376, 0.028, 24.711], [5.373, 9.158, 23.238], [3.686, 5.714, 20.556], [3.622, 0.066, 22.754], [9.743, 6.268, 16.288], [0.128, 2.79, 22.949], [3.619, 6.569, 24.332], [1.876, 3.908, 23.235], [0.061, 10.353, 20.649], [0.127, 0.068, 22.75], [0.122, 8.042, 22.942], [5.379, 2.47, 24.757], [1.868, 7.721, 24.761], [6.969, 4.351, 18.943], [1.877, 6.682, 20.78], [3.561, 4.366, 18.999], [3.627, 1.321, 24.338], [8.881, 6.486, 20.025], [0.274, 3.707, 15.862], [1.909, 9.334, 21.035], [1.878, 2.47, 24.765], [5.373, 7.718, 24.76], [8.826, 1.821, 17.429], [0.406, 4.122, 18.86], [7.12, 6.571, 24.327], [8.85, 9.08, 16.604], [7.118, 5.316, 22.742], [3.394, 0.299, 20.761], [8.874, 9.158, 23.234], [0.128, 1.319, 24.338], [8.888, 4.165, 21.07], [0.122, 9.279, 18.993], [0.265, 5.564, 20.508], [7.13, 2.792, 22.944], [8.869, 7.72, 24.758], [3.649, 9.828, 19.073], [1.839, 4.145, 21.073], [1.871, 9.158, 23.235], [3.621, 8.041, 22.948], [2.071, 1.691, 17.775], [6.709, 1.808, 19.765], [1.872, 5.278, 24.708], [8.877, 2.471, 24.764], [5.634, 6.84, 20.547], [0.122, 6.572, 24.331], [6.48, 7.186, 17.761], [4.099, 4.136, 15.908], [2.426, 0.69, 15.24], [4.067, 2.509, 14.19], [6.114, 2.748, 13.03], [0.705, 6.685, 18.533], [6.989, 0.382, 16.59], [2.105, 5.9, 15.574], [7.119, 9.49, 18.989], [8.605, 0.497, 14.812], [3.77, 9.085, 14.105], [10.5, 1.906, 11.242], [8.231, 8.967, 13.71], [8.994, 7.772, 18.013], [3.906, 2.086, 20.145], [4.956, 1.751, 17.604], [0.135, 1.366, 15.733], [5.397, 1.088, 11.223], [8.85, 9.32, 21.178], [0.199, 5.57, 13.638], [8.753, 2.934, 19.12]]}, "structure_after_r2SCAN": {"cell_angstrom": [10.5, 10.5, 30.0], "elements": "O Si O O O Si Si Si Si O O Si O O O O Si O O O O O O Si O Si O O O O O Si O O O O Si O O Si O O Si O Si Si O O O Si Si Si Si O Si Si O Si O O O Si Si O O O O O O O O O O Hf O O O Hf Hf Hf O O O Hf O O O O Hf Hf Hf Hf O Hf Hf O O O O O Hf Hf O O O Hf Hf Hf O O O O O O O Hf O O O O O O O Hf O O Hf Hf Hf O O Hf O O O O Hf O O O O O O Hf O O O Ac O O Ac O O O Ac O Ac Ce O O Ac O O Ac Ce", "tags": "100111011111110000011000110101110111101010111000010100011101000001110001222211122121211111112122112221212221222211121112211212122111221122112212111111111111111111111", "positions_angstrom": [[7.34, 8.509, 15.454], [4.524, 10.298, 5.898], [1.972, 4.996, 6.444], [3.289, 0.052, 9.845], [3.969, 4.662, 11.205], [6.675, 2.046, 11.708], [3.104, 3.962, 7.015], [4.144, 5.815, 15.175], [5.6, 8.343, 11.205], [0.85, 8.391, 10.472], [10.209, 10.231, 11.909], [0.859, 8.995, 11.998], [4.38, 5.845, 13.538], [1.05, 3.275, 13.098], [4.598, 0.019, 7.536], [3.506, 0.895, 5.235], [0.924, 6.164, 6.91], [7.426, 4.479, 6.292], [9.435, 8.549, 8.608], [8.466, 6.36, 12.792], [5.567, 9.113, 12.621], [1.912, 10.171, 6.84], [0.801, 6.593, 8.479], [9.848, 1.529, 6.243], [2.273, 9.512, 12.482], [8.073, 6.502, 11.26], [3.828, 8.836, 5.674], [2.61, 1.724, 11.758], [4.62, 3.964, 6.348], [5.471, 9.236, 17.06], [2.154, 6.314, 12.287], [10.409, 7.542, 9.468], [3.237, 8.404, 8.193], [7.206, 2.761, 10.331], [7.19, 7.879, 11.074], [0.102, 8.13, 13.13], [3.804, 1.299, 10.697], [7.57, 10.186, 7.492], [2.006, 1.749, 20.366], [2.565, 8.672, 6.718], [7.934, 1.004, 11.979], [9.697, 3.078, 6.649], [1.256, 2.713, 11.614], [4.548, 7.123, 11.234], [3.691, 6.039, 12.055], [2.15, 1.126, 6.118], [9.974, 0.565, 7.556], [9.91, 5.659, 6.526], [6.497, 2.114, 6.879], [3.231, 3.951, 9.948], [7.138, 0.727, 6.308], [9.346, 0.86, 11.157], [8.919, 4.444, 6.997], [8.658, 4.427, 8.616], [4.135, 9.626, 8.821], [7.319, 4.169, 9.534], [5.342, 9.094, 9.768], [6.268, 7.917, 16.491], [6.092, 4.233, 8.494], [1.684, 3.734, 10.419], [2.488, 2.455, 7.014], [8.942, 10.105, 8.374], [6.124, 3.7, 6.95], [1.508, 7.546, 6.236], [8.492, 1.073, 5.463], [7.192, 5.308, 10.648], [8.768, 0.306, 9.781], [9.44, 6.624, 10.381], [3.309, 4.565, 8.48], [6.03, 0.002, 5.362], [0.724, 1.404, 5.386], [3.973, 2.539, 9.706], [4.098, 3.242, 22.777], [5.848, 4.359, 23.058], [0.601, 5.769, 22.576], [5.841, 5.73, 24.527], [5.052, 0.67, 15.201], [7.793, 0.543, 20.445], [7.609, 5.931, 20.433], [7.6, 1.776, 24.168], [7.598, 0.519, 22.586], [5.812, 10.129, 20.86], [2.347, 0.48, 24.54], [5.739, 3.476, 18.889], [7.595, 8.493, 22.768], [4.151, 7.557, 18.928], [5.194, 6.938, 15.745], [9.6, 1.606, 20.042], [2.45, 8.696, 18.766], [3.73, 0.78, 16.867], [2.55, 3.338, 19.24], [5.786, 8.809, 19.112], [4.086, 5.77, 22.576], [1.201, 5.726, 16.808], [9.351, 4.358, 23.061], [9.344, 5.733, 24.528], [2.737, 9.416, 16.919], [5.834, 4.682, 20.875], [9.353, 0.48, 24.538], [5.848, 0.481, 24.541], [5.845, 9.611, 23.068], [4.144, 6.11, 20.406], [4.095, 0.518, 22.584], [10.237, 6.782, 16.157], [0.6, 3.243, 22.779], [4.091, 7.021, 24.162], [2.348, 4.36, 23.064], [0.546, 10.801, 20.485], [0.6, 0.52, 22.58], [0.594, 8.494, 22.772], [5.852, 2.923, 24.587], [2.34, 8.173, 24.591], [7.411, 4.762, 18.762], [2.328, 7.107, 20.624], [4.023, 4.781, 18.823], [4.099, 1.774, 24.168], [9.342, 6.923, 19.871], [0.622, 4.221, 15.735], [2.401, 9.774, 20.909], [2.351, 2.923, 24.595], [5.846, 8.171, 24.59], [9.042, 2.396, 17.133], [0.853, 4.559, 18.709], [7.593, 7.023, 24.157], [9.596, 9.861, 16.756], [7.591, 5.769, 22.572], [3.87, 0.723, 20.585], [9.346, 9.611, 23.064], [0.6, 1.772, 24.168], [9.329, 4.579, 20.881], [0.66, 9.659, 18.909], [0.709, 6.006, 20.32], [7.602, 3.244, 22.774], [9.341, 8.173, 24.588], [4.087, 10.249, 18.887], [2.308, 4.583, 20.919], [2.344, 9.611, 23.065], [4.093, 8.494, 22.777], [2.426, 2.139, 17.63], [7.178, 2.254, 19.62], [2.345, 5.731, 24.538], [9.349, 2.924, 24.594], [6.066, 7.262, 20.503], [0.594, 7.025, 24.161], [6.982, 7.431, 17.878], [4.336, 4.329, 15.666], [2.602, 0.993, 15.134], [4.207, 2.676, 13.941], [6.375, 2.913, 12.978], [1.154, 7.108, 18.396], [7.312, 0.658, 16.418], [2.637, 6.411, 15.506], [7.553, 9.909, 18.844], [8.804, 0.677, 14.578], [3.653, 9.199, 14.317], [10.336, 2.116, 11.055], [8.276, 9.112, 13.381], [9.507, 8.286, 17.812], [4.356, 2.526, 20.006], [5.332, 2.113, 17.492], [0.31, 1.784, 15.371], [5.232, 1.216, 11.47], [9.328, 9.779, 21.023], [0.218, 5.732, 13.603], [9.188, 3.382, 18.864]]}, "run_times": ["melt and quench of 2 cells with the learned potential PET-MAD, 64 runs (165 atoms): 2,107 to 7,137 s each on 4 vCPUs (AMD EPYC, Intel Xeon).", "r²SCAN relaxation, 128 runs (165 atoms): 450 to 18,720 s each on 16 vCPUs (AMD EPYC, Intel Xeon).", "HSE06 single point, 4 runs (165 atoms): 809 to 3,202 s each on 16 vCPUs (AMD EPYC, Intel Xeon)."]}